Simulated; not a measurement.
{"material": "amorphous Si₀.₇Al₀.₃O₁.₈₅ on GaAs", "family": "amorphous insulators on silicon, germanium and other cubic channels", "design": {"channel": "GaAs", "host": "Si", "guest": "Al", "share": 0.3, "nitrogen": 0}, "what": "one periodic stack of amorphous Si₀.₇Al₀.₃O₁.₈₅ and GaAs(001), with two interfaces", "formula": "Al16Ga48As40O110Si37", "method": "A stack is periodic, with two abrupt interfaces on GaAs(001), and has no native oxide, interlayer, hydrogen or fixed charge. Both of the channel's faces end in Ga. The insulator has just enough extra anions to take the electrons of the faces' cut bonds. The insulator was melted and quenched between the faces by the learned potential PET-MAD, with every mass set to 25 u, under restraints that keep the channel whole, its back bonds free of anions, the anions apart and the film unpolarised. Then r²SCAN relaxed it for up to about eight steps at one k-point, with the channel's inner planes held, and lined up the two sides by the potentials at their atoms. The insulator's edges are medians over 6 cells of the glass alone, which PET-MAD quenched and r²SCAN relaxed. They are from PBE0 with 1/ε∞ of exact exchange, in one snapshot of PET-MAD's zero-point and 300 K vibrations. The channel's edges are HSE06's at r²SCAN's lattice, with the valence edge raised as spin–orbit coupling raises r²SCAN's. The code is our DFT code, but for the channel's lattice and spin–orbit shift and the glass's ε∞, which are VASP's.", "check_against_measurements": {"summary": "This method failed its check, against internal photoemission from one group on 12 channels and photoemission from seven groups on silicon. Between channels, a change in the insulator's conduction edge over the channel's valence edge was 0.68 eV off (root mean square), where 0.5 was allowed and predicting no change gives 0.70. A change of insulator was 0.69 eV off for electrons, against 0.64, and 0.87 for holes, against 0.92. Without silica, both were about twice as far off as predicting no change. Against internal photoemission, the conduction edges of insulators other than silica lay 0.5 eV too low on silicon, on average, and 0.5 eV too high on germanium. Barriers for holes were 0.7 eV too high on average, and Al₂O₃'s and HfO₂'s on silicon 0.9 to 2.3 eV too high. Nine of the alloy channels weren't compared, SiGe among them. The channel's gap, which the barrier for electrons subtracts, is unchecked, as are the density, the permittivity and the bonds.", "properties": {}}, "caveats": ["The potential feels no long-range field, and it sets where the ions near the interface end up, and so the interface's dipole. Melting eight pairs again in r²SCAN moved their mean barriers by up to 0.7 eV, and the standard errors leave that out.", "A stack has a gap if r²SCAN gives it over 0.3 eV at its one k-point. The others are averaged in, and the mean is unsound if they are the majority.", "By our own rule, a cell is partly crystallised if its cations' strongest Bragg peak is over half a perfect crystal's. Glassy ones have 0.15 to 0.4 of it, and some lie between.", "The hybrid's gaps of these glasses can miss those of real films by about 2 eV either way. Silica's is 9.9 eV against a measured 8.9 (Afanas'ev and Stesmans, 2000)."], "this_stack": {"electron_barrier_ev": 3.166, "hole_barrier_ev": 4.54, "r2scan_gap_at_one_k_point_ev": 1.727}, "mean_of_all_stacks": {"electron_barrier_ev": 3.763, "hole_barrier_ev": 3.944, "percent_with_a_gap": 90.0}, "partly_crystallised": false, "strongest_bragg_peak_of_the_cations": 0.213, "mean_atom_of_the_channel_faces": {"bonds_to_insulator_anions": 1.812, "bonds_to_insulator_cations": 0.188, "bonds_along_the_face": 0.0, "share_with_under_four_bonds": 0.188}, "largest_force_left_ev_angstrom": 0.055, "quench_ps": 13.8, "structure_from_learned_potential": {"lattice_angstrom": [[11.336, 0.0, 0.0], [0.0, 11.336, 0.0], [0.0, 0.0, 34.145]], "sites_fractional": [["Ga", 0.98, 0.9653, 0.4138], ["Ga", 0.2323, 0.2197, 0.3989], ["Ga", 0.9918, 0.471, 0.4183], ["Ga", 0.2615, 0.7835, 0.4203], ["Ga", 0.4881, 0.9689, 0.4221], ["Ga", 0.7812, 0.2768, 0.413], ["Ga", 0.5251, 0.5132, 0.4052], ["Ga", 0.7402, 0.7542, 0.4185], ["As", 0.121, 0.3738, 0.3696], ["As", 0.3929, 0.1139, 0.3733], ["As", 0.1284, 0.8739, 0.3724], ["As", 0.3651, 0.6271, 0.3777], ["As", 0.6334, 0.3703, 0.3695], ["As", 0.8795, 0.122, 0.3751], ["As", 0.6149, 0.8673, 0.3743], ["As", 0.878, 0.6229, 0.3796], ["Ga", 0.9968, 0.244, 0.3308], ["Ga", 0.252, 0.0017, 0.3318], ["Ga", 0.9973, 0.7468, 0.3337], ["Ga", 0.2512, 0.5011, 0.332], ["Ga", 0.5012, 0.249, 0.3307], ["Ga", 0.7484, 0.9977, 0.3343], ["Ga", 0.4935, 0.7451, 0.3326], ["Ga", 0.7562, 0.507, 0.3326], ["As", 0.125, 0.125, 0.2905], ["As", 0.375, 0.375, 0.2905], ["As", 0.125, 0.625, 0.2905], ["As", 0.375, 0.875, 0.2905], ["As", 0.625, 0.125, 0.2905], ["As", 0.875, 0.375, 0.2905], ["As", 0.625, 0.625, 0.2905], ["As", 0.875, 0.875, 0.2905], ["Ga", 0.0, 0.0, 0.249], ["Ga", 0.25, 0.25, 0.249], ["Ga", 0.0, 0.5, 0.249], ["Ga", 0.25, 0.75, 0.249], ["Ga", 0.5, 0.0, 0.249], ["Ga", 0.75, 0.25, 0.249], ["Ga", 0.5, 0.5, 0.249], ["Ga", 0.75, 0.75, 0.249], ["As", 0.125, 0.375, 0.2075], ["As", 0.375, 0.125, 0.2075], ["As", 0.125, 0.875, 0.2075], ["As", 0.375, 0.625, 0.2075], ["As", 0.625, 0.375, 0.2075], ["As", 0.875, 0.125, 0.2075], ["As", 0.625, 0.875, 0.2075], ["As", 0.875, 0.625, 0.2075], ["Ga", 0.0, 0.25, 0.166], ["Ga", 0.25, 0.0, 0.166], ["Ga", 0.0, 0.75, 0.166], ["Ga", 0.25, 0.5, 0.166], ["Ga", 0.5, 0.25, 0.166], ["Ga", 0.75, 0.0, 0.166], ["Ga", 0.5, 0.75, 0.166], ["Ga", 0.75, 0.5, 0.166], ["As", 0.125, 0.125, 0.1245], ["As", 0.375, 0.375, 0.1245], ["As", 0.125, 0.625, 0.1245], ["As", 0.375, 0.875, 0.1245], ["As", 0.625, 0.125, 0.1245], ["As", 0.875, 0.375, 0.1245], ["As", 0.625, 0.625, 0.1245], ["As", 0.875, 0.875, 0.1245], ["Ga", 0.9961, 0.0028, 0.0842], ["Ga", 0.2543, 0.2488, 0.0841], ["Ga", 0.0031, 0.5051, 0.0813], ["Ga", 0.2518, 0.7461, 0.0832], ["Ga", 0.4995, 0.0037, 0.0819], ["Ga", 0.7452, 0.2574, 0.0838], ["Ga", 0.5016, 0.5009, 0.083], ["Ga", 0.7501, 0.7581, 0.0806], ["As", 0.1421, 0.3835, 0.0455], ["As", 0.3867, 0.1398, 0.0399], ["As", 0.1326, 0.8859, 0.0428], ["As", 0.3794, 0.6256, 0.0425], ["As", 0.6321, 0.3879, 0.0395], ["As", 0.8732, 0.1355, 0.0455], ["As", 0.6324, 0.8957, 0.0378], ["As", 0.8815, 0.6419, 0.0351], ["Ga", 0.0066, 0.2642, 0.0102], ["Ga", 0.236, 0.0347, 0.0042], ["Ga", 0.9939, 0.7978, 0.9991], ["Ga", 0.2819, 0.4791, 0.9992], ["Ga", 0.5071, 0.2729, 0.9943], ["Ga", 0.7271, 0.0656, 0.9988], ["Ga", 0.512, 0.7511, 0.0049], ["Ga", 0.7373, 0.5313, 0.9959], ["Si", 0.8363, 0.3938, 0.7594], ["Si", 0.1727, 0.8482, 0.7743], ["Si", 0.4351, 0.4513, 0.7125], ["Si", 0.1329, 0.0042, 0.5386], ["Al", 0.7399, 0.1666, 0.9222], ["O", 0.1781, 0.9877, 0.5839], ["O", 0.6635, 0.1013, 0.6632], ["O", 0.8733, 0.5223, 0.7425], ["O", 0.5054, 0.0791, 0.7619], ["Si", 0.5497, 0.5899, 0.7722], ["O", 0.6681, 0.6211, 0.7498], ["O", 0.461, 0.015, 0.825], ["O", 0.6804, 0.2168, 0.4478], ["Si", 0.0702, 0.8103, 0.4868], ["Al", 0.5232, 0.6434, 0.9381], ["O", 0.3948, 0.3829, 0.9705], ["O", 0.1546, 0.7422, 0.4577], ["O", 0.0878, 0.9185, 0.7435], ["Si", 0.9973, 0.9236, 0.8324], ["Si", 0.8923, 0.3985, 0.938], ["O", 0.8289, 0.0643, 0.8841], ["O", 0.3762, 0.3211, 0.7163], ["Al", 0.8784, 0.7345, 0.5465], ["O", 0.9699, 0.9419, 0.6352], ["O", 0.5858, 0.5608, 0.8202], ["Si", 0.3424, 0.6997, 0.7334], ["O", 0.7949, 0.5459, 0.8595], ["Si", 0.5782, 0.5417, 0.4859], ["O", 0.861, 0.7185, 0.9064], ["Al", 0.7087, 0.545, 0.5614], ["O", 0.9679, 0.3354, 0.6906], ["O", 0.812, 0.7191, 0.7022], ["Al", 0.9364, 0.0105, 0.9211], ["O", 0.3733, 0.876, 0.4401], ["Si", 0.7491, 0.9945, 0.8529], ["O", 0.7031, 0.0755, 0.8155], ["O", 0.8001, 0.778, 0.6308], ["O", 0.88, 0.3756, 0.4365], ["O", 0.9979, 0.1275, 0.7284], ["O", 0.821, 0.2536, 0.6422], ["Si", 0.6998, 0.4695, 0.8352], ["Si", 0.5302, 0.2042, 0.5527], ["Si", 0.6317, 0.5119, 0.6497], ["Si", 0.1301, 0.5369, 0.9236], ["O", 0.6131, 0.977, 0.6054], ["O", 0.1039, 0.6707, 0.91], ["Si", 0.2895, 0.2178, 0.7335], ["O", 0.9467, 0.3421, 0.5843], ["Si", 0.202, 0.1854, 0.48], ["O", 0.9545, 0.733, 0.5004], ["O", 0.6317, 0.8537, 0.793], ["Si", 0.6649, 0.1158, 0.4792], ["O", 0.1371, 0.8671, 0.5245], ["O", 0.4575, 0.7525, 0.8486], ["O", 0.0275, 0.7151, 0.6531], ["Al", 0.3297, 0.9593, 0.6882], ["O", 0.532, 0.6673, 0.5047], ["Si", 0.3796, 0.3643, 0.4992], ["O", 0.9102, 0.3699, 0.9841], ["Al", 0.6984, 0.1612, 0.6186], ["O", 0.4275, 0.3043, 0.8862], ["O", 0.0466, 0.4784, 0.5297], ["Si", 0.7736, 0.6128, 0.9013], ["O", 0.0704, 0.5347, 0.6028], ["O", 0.6371, 0.6568, 0.8997], ["O", 0.6334, 0.5036, 0.6028], ["O", 0.9811, 0.8705, 0.9514], ["Al", 0.2693, 0.8718, 0.6067], ["O", 0.9578, 0.3233, 0.7675], ["O", 0.2304, 0.2579, 0.9306], ["O", 0.2898, 0.933, 0.7819], ["O", 0.5968, 0.2399, 0.5923], ["O", 0.0051, 0.4606, 0.9189], ["O", 0.3483, 0.5696, 0.7105], ["O", 0.0098, 0.9094, 0.88], ["Si", 0.0248, 0.2674, 0.7294], ["Si", 0.5498, 0.272, 0.8679], ["O", 0.2211, 0.0838, 0.5123], ["Si", 0.3753, 0.046, 0.7838], ["O", 0.625, 0.6506, 0.6611], ["O", 0.1618, 0.1348, 0.4378], ["O", 0.2476, 0.0278, 0.9515], ["Si", 0.5887, 0.9843, 0.6548], ["O", 0.46, 0.0796, 0.5582], ["Al", 0.8413, 0.8951, 0.4812], ["O", 0.6092, 0.6206, 0.9817], ["O", 0.7548, 0.4062, 0.7977], ["O", 0.4479, 0.6864, 0.7665], ["O", 0.2941, 0.0926, 0.7114], ["O", 0.0094, 0.0713, 0.5412], ["O", 0.6336, 0.3902, 0.8662], ["O", 0.5726, 0.0201, 0.4636], ["Si", 0.9261, 0.2219, 0.6083], ["O", 0.4716, 0.4479, 0.474], ["O", 0.2188, 0.9448, 0.6512], ["O", 0.6265, 0.5777, 0.442], ["O", 0.6307, 0.1778, 0.5204], ["O", 0.1637, 0.2861, 0.7308], ["O", 0.575, 0.8849, 0.5353], ["O", 0.4518, 0.9922, 0.6606], ["O", 0.8272, 0.2928, 0.917], ["Al", 0.8608, 0.0429, 0.542], ["O", 0.6322, 0.1797, 0.9724], ["O", 0.3069, 0.1722, 0.7797], ["O", 0.2309, 0.4732, 0.8998], ["O", 0.8279, 0.1324, 0.5851], ["Al", 0.5421, 0.8679, 0.8343], ["O", 0.0116, 0.0384, 0.8037], ["O", 0.0045, 0.9319, 0.4688], ["O", 0.5243, 0.4502, 0.6743], ["O", 0.6202, 0.1717, 0.8908], ["O", 0.2144, 0.7287, 0.6045], ["Si", 0.938, 0.8075, 0.6312], ["O", 0.7667, 0.3223, 0.724], ["Si", 0.0905, 0.6717, 0.6123], ["O", 0.4497, 0.55, 0.9058], ["O", 0.849, 0.9043, 0.8298], ["O", 0.2199, 0.722, 0.7587], ["Al", 0.7785, 0.8636, 0.7823], ["O", 0.8533, 0.73, 0.7777], ["O", 0.8142, 0.0562, 0.9534], ["Si", 0.8269, 0.3456, 0.6812], ["Si", 0.983, 0.0124, 0.7559], ["Al", 0.3304, 0.37, 0.9176], ["Al", 0.0009, 0.7764, 0.909], ["O", 0.1666, 0.5454, 0.9701], ["Si", 0.5683, 0.1067, 0.8046], ["Si", 0.6281, 0.7681, 0.516], ["O", 0.8663, 0.558, 0.5656], ["O", 0.4075, 0.8704, 0.5878], ["O", 0.1052, 0.4927, 0.4552], ["O", 0.268, 0.4466, 0.5099], ["Si", 0.5101, 0.9515, 0.5717], ["O", 0.6456, 0.8733, 0.6779], ["O", 0.7901, 0.5144, 0.9396], ["O", 0.6439, 0.9186, 0.8697], ["O", 0.8458, 0.8897, 0.5372], ["O", 0.0426, 0.1648, 0.625], ["O", 0.7617, 0.4608, 0.664], ["Si", 0.1307, 0.4284, 0.4958], ["O", 0.5062, 0.4659, 0.754], ["O", 0.4525, 0.7657, 0.957], ["O", 0.7928, 0.0507, 0.4928], ["O", 0.046, 0.114, 0.9185], ["O", 0.3287, 0.2565, 0.4715], ["Si", 0.7167, 0.7549, 0.6693], ["O", 0.8398, 0.8837, 0.4278], ["O", 0.5389, 0.2354, 0.8212], ["O", 0.1107, 0.2854, 0.4949], ["O", 0.6638, 0.4825, 0.5174], ["Si", 0.1632, 0.1425, 0.9423], ["Al", 0.0991, 0.0228, 0.6292], ["Si", 0.8073, 0.6486, 0.7436], ["O", 0.8529, 0.9617, 0.7516], ["O", 0.0918, 0.8301, 0.814], ["Si", 0.9823, 0.4741, 0.5708], ["O", 0.9838, 0.7526, 0.5866], ["O", 0.4417, 0.3074, 0.5372], ["O", 0.7182, 0.7011, 0.5476], ["Al", 0.5074, 0.6223, 0.8653], ["O", 0.3541, 0.816, 0.7069], ["O", 0.1139, 0.1551, 0.9898], ["O", 0.7114, 0.7954, 0.4774]]}, "structure_after_r2scan": {"lattice_angstrom": [[11.336, 0.0, 0.0], [0.0, 11.336, 0.0], [0.0, 0.0, 34.145]], "sites_fractional": [["Ga", 0.9767, 0.9603, 0.4138], ["Ga", 0.2304, 0.2164, 0.3998], ["Ga", 0.9895, 0.4668, 0.4197], ["Ga", 0.2594, 0.7782, 0.4197], ["Ga", 0.4836, 0.9661, 0.4218], ["Ga", 0.7776, 0.274, 0.4134], ["Ga", 0.5222, 0.5081, 0.4035], ["Ga", 0.7398, 0.7575, 0.4157], ["As", 0.1197, 0.372, 0.3707], ["As", 0.392, 0.114, 0.3738], ["As", 0.1263, 0.8715, 0.3724], ["As", 0.364, 0.6246, 0.3773], ["As", 0.6331, 0.367, 0.3689], ["As", 0.8793, 0.1208, 0.3757], ["As", 0.6105, 0.8677, 0.3732], ["As", 0.8781, 0.6213, 0.3803], ["Ga", 0.9958, 0.2428, 0.3311], ["Ga", 0.2507, 0.0009, 0.3321], ["Ga", 0.9964, 0.7455, 0.3334], ["Ga", 0.2496, 0.4986, 0.332], ["Ga", 0.4995, 0.2476, 0.3304], ["Ga", 0.7478, 0.9978, 0.3342], ["Ga", 0.4917, 0.7427, 0.332], ["Ga", 0.7555, 0.5061, 0.3326], ["As", 0.125, 0.125, 0.2905], ["As", 0.375, 0.375, 0.2905], ["As", 0.125, 0.625, 0.2905], ["As", 0.375, 0.875, 0.2905], ["As", 0.625, 0.125, 0.2905], ["As", 0.875, 0.375, 0.2905], ["As", 0.625, 0.625, 0.2905], ["As", 0.875, 0.875, 0.2905], ["Ga", 0.0, 0.0, 0.249], ["Ga", 0.25, 0.25, 0.249], ["Ga", 0.0, 0.5, 0.249], ["Ga", 0.25, 0.75, 0.249], ["Ga", 0.5, 0.0, 0.249], ["Ga", 0.75, 0.25, 0.249], ["Ga", 0.5, 0.5, 0.249], ["Ga", 0.75, 0.75, 0.249], ["As", 0.125, 0.375, 0.2075], ["As", 0.375, 0.125, 0.2075], ["As", 0.125, 0.875, 0.2075], ["As", 0.375, 0.625, 0.2075], ["As", 0.625, 0.375, 0.2075], ["As", 0.875, 0.125, 0.2075], ["As", 0.625, 0.875, 0.2075], ["As", 0.875, 0.625, 0.2075], ["Ga", 0.0, 0.25, 0.166], ["Ga", 0.25, 0.0, 0.166], ["Ga", 0.0, 0.75, 0.166], ["Ga", 0.25, 0.5, 0.166], ["Ga", 0.5, 0.25, 0.166], ["Ga", 0.75, 0.0, 0.166], ["Ga", 0.5, 0.75, 0.166], ["Ga", 0.75, 0.5, 0.166], ["As", 0.125, 0.125, 0.1245], ["As", 0.375, 0.375, 0.1245], ["As", 0.125, 0.625, 0.1245], ["As", 0.375, 0.875, 0.1245], ["As", 0.625, 0.125, 0.1245], ["As", 0.875, 0.375, 0.1245], ["As", 0.625, 0.625, 0.1245], ["As", 0.875, 0.875, 0.1245], ["Ga", 0.9966, 0.0015, 0.0839], ["Ga", 0.2533, 0.2485, 0.0844], ["Ga", 0.0011, 0.5057, 0.0819], ["Ga", 0.2514, 0.7456, 0.0828], ["Ga", 0.499, 0.0015, 0.0817], ["Ga", 0.7446, 0.2561, 0.0841], ["Ga", 0.5002, 0.5007, 0.0827], ["Ga", 0.7487, 0.7568, 0.0804], ["As", 0.1355, 0.38, 0.0461], ["As", 0.3826, 0.1362, 0.0401], ["As", 0.1307, 0.884, 0.0415], ["As", 0.3718, 0.6183, 0.0416], ["As", 0.6279, 0.3809, 0.0399], ["As", 0.8689, 0.1308, 0.0457], ["As", 0.6261, 0.8876, 0.0367], ["As", 0.8783, 0.6364, 0.0351], ["Ga", 0.9987, 0.2617, 0.0107], ["Ga", 0.2305, 0.0361, 0.0035], ["Ga", 0.9892, 0.7919, 0.9995], ["Ga", 0.274, 0.4663, 0.9985], ["Ga", 0.501, 0.266, 0.9946], ["Ga", 0.721, 0.0577, 1.0], ["Ga", 0.507, 0.7388, 0.0034], ["Ga", 0.7363, 0.5189, 0.9969], ["Si", 0.8193, 0.3655, 0.7604], ["Si", 0.1574, 0.8238, 0.7754], ["Si", 0.4171, 0.4258, 0.7128], ["Si", 0.1269, 0.9865, 0.5382], ["Al", 0.7258, 0.1538, 0.9241], ["O", 0.1707, 0.9681, 0.5838], ["O", 0.6482, 0.0808, 0.6661], ["O", 0.8573, 0.4942, 0.7441], ["O", 0.4916, 0.0527, 0.7633], ["Si", 0.5333, 0.5631, 0.7727], ["O", 0.6531, 0.5946, 0.7513], ["O", 0.4463, 0.9896, 0.8263], ["O", 0.6785, 0.2107, 0.448], ["Si", 0.0644, 0.7899, 0.4865], ["Al", 0.5145, 0.6158, 0.9394], ["O", 0.3908, 0.3752, 0.9708], ["O", 0.1509, 0.7311, 0.4557], ["O", 0.0733, 0.8932, 0.7442], ["Si", 0.9831, 0.9049, 0.8333], ["Si", 0.8822, 0.3864, 0.9371], ["O", 0.8156, 0.0459, 0.8851], ["O", 0.3575, 0.296, 0.7165], ["Al", 0.8743, 0.7184, 0.5443], ["O", 0.9608, 0.9156, 0.6352], ["O", 0.5674, 0.5335, 0.8207], ["Si", 0.3244, 0.673, 0.7347], ["O", 0.7801, 0.5245, 0.8583], ["Si", 0.5626, 0.5276, 0.4879], ["O", 0.843, 0.7072, 0.9027], ["Al", 0.6968, 0.5306, 0.5628], ["O", 0.9499, 0.3097, 0.6918], ["O", 0.8016, 0.6929, 0.705], ["Al", 0.9278, 0.0018, 0.9218], ["O", 0.3703, 0.8714, 0.4397], ["Si", 0.7355, 0.9731, 0.8549], ["O", 0.6886, 0.0511, 0.8169], ["O", 0.792, 0.7488, 0.6328], ["O", 0.8745, 0.3742, 0.4369], ["O", 0.9778, 0.0993, 0.728], ["O", 0.806, 0.2239, 0.644], ["Si", 0.6841, 0.445, 0.8357], ["Si", 0.5206, 0.1909, 0.5541], ["Si", 0.6148, 0.4898, 0.6507], ["Si", 0.119, 0.5222, 0.9213], ["O", 0.6045, 0.9645, 0.6075], ["O", 0.0843, 0.657, 0.9112], ["Si", 0.2731, 0.1906, 0.7339], ["O", 0.934, 0.3195, 0.5885], ["Si", 0.1967, 0.1677, 0.4794], ["O", 0.961, 0.702, 0.502], ["O", 0.6171, 0.8262, 0.7956], ["Si", 0.6578, 0.1117, 0.4797], ["O", 0.1319, 0.8507, 0.5235], ["O", 0.4415, 0.7269, 0.8502], ["O", 0.0221, 0.6885, 0.6517], ["Al", 0.3148, 0.9318, 0.6888], ["O", 0.5255, 0.6594, 0.5048], ["Si", 0.3636, 0.3508, 0.504], ["O", 0.9003, 0.3658, 0.9839], ["Al", 0.6834, 0.1291, 0.6195], ["O", 0.4116, 0.2843, 0.886], ["O", 0.0166, 0.4423, 0.5287], ["Si", 0.7608, 0.5962, 0.8995], ["O", 0.0645, 0.5131, 0.5995], ["O", 0.6211, 0.6303, 0.8989], ["O", 0.6162, 0.4919, 0.6037], ["O", 0.965, 0.8588, 0.9516], ["Al", 0.2621, 0.851, 0.6056], ["O", 0.9395, 0.293, 0.7683], ["O", 0.2168, 0.2643, 0.9313], ["O", 0.2754, 0.9077, 0.7826], ["O", 0.5898, 0.2195, 0.5939], ["O", 0.9969, 0.441, 0.9169], ["O", 0.3291, 0.5433, 0.7118], ["O", 0.9992, 0.8977, 0.8807], ["Si", 0.0065, 0.2388, 0.73], ["Si", 0.5346, 0.2489, 0.8689], ["O", 0.2147, 0.0661, 0.5118], ["Si", 0.3615, 0.02, 0.7851], ["O", 0.6138, 0.6268, 0.6647], ["O", 0.1637, 0.1184, 0.4363], ["O", 0.2445, 0.0329, 0.9509], ["Si", 0.5782, 0.9613, 0.6579], ["O", 0.4549, 0.063, 0.5585], ["Al", 0.8291, 0.8945, 0.4794], ["O", 0.6052, 0.6042, 0.982], ["O", 0.7368, 0.3784, 0.7985], ["O", 0.4319, 0.6598, 0.7671], ["O", 0.2799, 0.0665, 0.7112], ["O", 0.0038, 0.0544, 0.5416], ["O", 0.6197, 0.3665, 0.8672], ["O", 0.57, 0.0124, 0.4637], ["Si", 0.9128, 0.197, 0.6109], ["O", 0.4493, 0.4407, 0.4801], ["O", 0.2087, 0.919, 0.6506], ["O", 0.6131, 0.5558, 0.4441], ["O", 0.6164, 0.1748, 0.5197], ["O", 0.1456, 0.2558, 0.7315], ["O", 0.5762, 0.8717, 0.5368], ["O", 0.4412, 0.9606, 0.6629], ["O", 0.8138, 0.2793, 0.918], ["Al", 0.8559, 0.0258, 0.5427], ["O", 0.6264, 0.1713, 0.9731], ["O", 0.2924, 0.1452, 0.7799], ["O", 0.2199, 0.4684, 0.8948], ["O", 0.8177, 0.1071, 0.5864], ["Al", 0.5282, 0.8422, 0.8368], ["O", 0.9952, 0.0168, 0.8035], ["O", 0.9927, 0.9087, 0.4686], ["O", 0.5051, 0.4283, 0.6743], ["O", 0.606, 0.1507, 0.8925], ["O", 0.206, 0.7086, 0.6019], ["Si", 0.9293, 0.7808, 0.6315], ["O", 0.7485, 0.2953, 0.725], ["Si", 0.0831, 0.6495, 0.61], ["O", 0.4378, 0.5192, 0.9077], ["O", 0.8353, 0.8823, 0.8316], ["O", 0.2034, 0.6964, 0.7605], ["Al", 0.7639, 0.8355, 0.785], ["O", 0.8367, 0.7007, 0.7809], ["O", 0.8071, 0.0475, 0.9546], ["Si", 0.8085, 0.3177, 0.6822], ["Si", 0.9662, 0.9853, 0.7562], ["Al", 0.3247, 0.3723, 0.9155], ["Al", 0.9827, 0.764, 0.9093], ["O", 0.1609, 0.5257, 0.9673], ["Si", 0.5538, 0.081, 0.806], ["Si", 0.6258, 0.7557, 0.5154], ["O", 0.852, 0.5342, 0.5689], ["O", 0.4022, 0.8533, 0.5878], ["O", 0.1016, 0.4782, 0.4576], ["O", 0.2459, 0.4224, 0.5162], ["Si", 0.5047, 0.9358, 0.5723], ["O", 0.6407, 0.8503, 0.679], ["O", 0.784, 0.5037, 0.9382], ["O", 0.6301, 0.8968, 0.8716], ["O", 0.8439, 0.8733, 0.5346], ["O", 0.0303, 0.1393, 0.6268], ["O", 0.7424, 0.4314, 0.6644], ["Si", 0.1141, 0.4049, 0.4972], ["O", 0.4904, 0.4398, 0.7538], ["O", 0.4436, 0.7411, 0.9555], ["O", 0.7838, 0.0446, 0.4949], ["O", 0.0372, 0.1065, 0.9195], ["O", 0.3209, 0.2442, 0.4741], ["Si", 0.7085, 0.7291, 0.6715], ["O", 0.8267, 0.8938, 0.4261], ["O", 0.5239, 0.2098, 0.8224], ["O", 0.0979, 0.2623, 0.4923], ["O", 0.6484, 0.469, 0.5194], ["Si", 0.155, 0.1445, 0.9421], ["Al", 0.089, 0.9983, 0.6291], ["Si", 0.7929, 0.6211, 0.7461], ["O", 0.8378, 0.93, 0.7531], ["O", 0.0765, 0.8096, 0.8153], ["Si", 0.9661, 0.4489, 0.5718], ["O", 0.9733, 0.7313, 0.586], ["O", 0.4263, 0.2923, 0.5418], ["O", 0.7157, 0.6857, 0.5464], ["Al", 0.4904, 0.596, 0.8662], ["O", 0.3353, 0.789, 0.708], ["O", 0.1077, 0.1547, 0.99], ["O", 0.708, 0.7863, 0.4765]]}, "definitions": "The barrier for holes is the channel's valence edge less the insulator's, and that for electrons is the insulator's conduction edge less the channel's. By our own rule, the glass's valence edge passes over one filled level for every 20 anions, which in oxides usually puts it 0.2 to 0.7 eV under the highest, and with nitrogen can put it further. Its conduction edge passes over up to as many empty levels that are spread over fewer than ten atoms.", "run_times": ["r²SCAN and HSE06 on the channel's crystal in our DFT code (8 atoms): 46 s on 16 vCPUs (Intel Xeon).", "melt, quench and vibrations of the glass with PET-MAD, 6 runs (114 atoms): 998 to 3,211 s each on 4 vCPUs (AMD EPYC, Intel Xeon).", "r²SCAN relaxation of the glass in our DFT code, 6 runs (114 atoms): 89 to 119 s each on 16 vCPUs (AMD EPYC).", "levels of the glass in our DFT code, once with HSE06 and twice with dielectric-dependent PBE0, 6 runs (114 atoms): 182 to 553 s each on 16 vCPUs (AMD EPYC).", "melt and quench of the insulator on the channel with PET-MAD, 10 runs (251 atoms): 594 to 1,567 s each on 16 vCPUs (AMD EPYC, Intel Xeon).", "r²SCAN relaxation of the stack in our DFT code, 10 runs (251 atoms): 137 to 491 s each on 16 vCPUs (AMD EPYC, Intel Xeon)."]}